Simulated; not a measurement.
{"formula": "GaTiSbO6", "space_group": "P4_2nm", "property": "large polarons", "method": {"name": "r²SCAN, by Fröhlich's model and Feynman's solution of it, from the band masses, the Born charges and the vibrations at Γ", "program": "dft", "known_error": "In our tests on six simple semiconductors and halides, the electrons' coupling lay within 20% of the value that follows from measurements in five (listed by Devreese, arXiv:cond-mat/0004497) and was half of it in CuCl (whose measured phonon we took from memory), and holes, edges of d or f bands and compounds of Pb, Bi or Po weren't tested."}, "notes": ["Spin–orbit coupling is left out. Where an edge is made of the levels of Sb, other than s levels, it can change that carrier's mass severalfold, and the other values change with the mass.", "Masses are in electron masses, at the polar phonons' energy from each band edge, and α is the Fröhlich coupling. The model leaves out short-range forces, which can trap a carrier whatever its α.", "The remaining notes are on the crystal's structure and ground state.", "The gap in r²SCAN is typically 20 to 30% too narrow, by our tests."], "caution": "Some of these results are doubtful; see the notes after them.", "structure": {"cell": {"a": 4.601, "c": 9.058}, "sites": [["Ga", "2a", 0, 0, 0], ["Ti", "2a", 0, 0, 0.3315], ["Sb", "2a", 0, 0, 0.6673], ["O", "4c", 0.1945, 0.1945, 0.1687], ["O", "4c", 0.1947, 0.1947, 0.4989], ["O", "4c", 0.197, 0.197, 0.8333]], "relaxed_in": "r²SCAN", "starting_structure": "a calculated one from the Alexandria database"}, "values": {"electron_frohlich_coupling": 2.29, "electron_polaron_binding_meV": 197, "electron_polaron_mass_m_e": 1.8, "hole_frohlich_coupling": 2.58, "hole_polaron_binding_meV": 224, "hole_polaron_mass_m_e": 2.6, "mean_longitudinal_polar_phonon_meV": 84}, "ground_state": {"method": "r²SCAN", "program": "dft", "energy_above_hull_meV_per_atom": 12, "magnetic_order": "none"}, "notes_on_the_results": {"notes": ["ε∞ is 4.92 and ε₀ is 23.0, and 1/ε∞ − 1/ε₀, as a mean over directions, is 0.160. The longitudinal polar modes that screen most lie between 54 and 98 meV.", "Electrons, at Γ: the conductivity mass is 1.1, and α uses ⟨√m⟩² = 1.2. Summed over the polar modes, α is 2.29, and with a mean phonon of 83 meV the length √(ħ/2mω) is 6.2 Å. The polaron is bound by 197 meV, and its mass is 1.8. By direction and band, the masses run from about 0.60 to 1.9 or more, so one mass stands for them only roughly.", "Holes, at Γ: the conductivity mass is 1.6, and α uses ⟨√m⟩² = 1.6. Summed over the polar modes, α is 2.58, and with a mean phonon of 84 meV the length √(ħ/2mω) is 5.4 Å. That is only a few atomic spacings, so the model's values are rough, and the carrier may well trap itself and hop. The polaron is bound by 224 meV, and its mass is 2.6."]}, "run_times": {"this_property": ["r²SCAN DFPT Γ-point phonons, permittivity and Born charges with their ground state (18 atoms, 72 k-points, further k-points of its own for the field's response): 42 s on 16 vCPUs (AMD EPYC).", "r²SCAN single point with band energies (18 atoms, 75 k-points, bands at 49 k-points): 22 s on 4 vCPUs (AMD EPYC).", "Together these used 13 vCPU-minutes."]}}